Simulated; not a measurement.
{"formula": "PtSn2Bi2Se2", "space_group": "C2/m", "property": "electric field gradients and quadrupole couplings", "method": {"name": "r²SCAN+rVV10", "program": "dft", "known_error": "In our tests on 74 crystals, 83 quadrupole couplings of various elements lay typically 10% from the measured ones, and within 25% four times in five, though small ones can be far off."}, "notes": ["The gradients are for atoms at rest. Vzz is the tensor's principal value of largest size. A coupling is the size of eQVzz/h, for the isotope's tabulated quadrupole moment Q (Stone, IAEA, INDC(NDS)-0833, 2021, and for Bi arXiv:2503.19488). The gradients are calculated with harder PAW data than usual, which can change the gradients at elements other than Bi by about a tenth.", "Spin–orbit coupling is left out, which can move the gradients at and beside Pt, Sn and Bi. In our tests it moved some heavy elements' by next to nothing, and Bi's in Bi₂Se₃ by over half."], "caution": "Some of these results are doubtful; see the notes after them.", "structure": {"cell": {"a": 12.469, "b": 4.005, "c": 9.196, "beta": 124.51}, "sites": [["Pt", "2a", 0, 0, 0], ["Sn", "4i", 0.257, 0, 0.1547], ["Bi", "4i", 0.4508, 0, 0.7642], ["Se", "4i", 0.1704, 0, 0.6041]], "relaxed_in": "r²SCAN+rVV10", "starting_structure": "a calculated one from the Alexandria database"}, "values": {"sites": {"Pt": {"Vzz_1e21_V_per_m2": null}, "Sn": {"Vzz_1e21_V_per_m2": -26.3, "asymmetry": 0.33}, "Bi": {"Vzz_1e21_V_per_m2": 58.8, "asymmetry": 0.16, "Vzz_axis": "towards a neighbouring Se", "isotope": "209Bi", "quadrupole_coupling_size_MHz": 600, "highest_NQR_line_MHz": 99.8}, "Se": {"Vzz_1e21_V_per_m2": -3.69, "asymmetry": 0.39}}}, "ground_state": {"method": "r²SCAN+rVV10", "program": "dft", "energy_above_hull_meV_per_atom": 112, "magnetic_order": "none"}, "notes_on_the_results": {"notes": ["In 10²¹ V/m², Vzz comes out as −19.4 (asymmetry 0.26) at Pt. That isn't given as a value, since it's what is left of large parts that cancel, on which our codes have disagreed.", "By Löwdin's projections, Bi's p orbital along the axis of Vzz holds 0.78 electrons, and the two across it 1.03 each on average. These counts move charge from anions to cations, so they compare only between sites with like neighbours, and to about 0.03 electron. In our tests such counts followed large changes of a gradient, but not always those of about 10%.", "At Sn and Se, a coarser mesh of k-points may change the gradient by up to a quarter, or by 0.04 × 10²¹ V/m² where it is small.", "The remaining notes are on the crystal's structure and ground state.", "Spin–orbit coupling takes the ground state's density of states at the Fermi level from 0.42 to 0.56 per eV per atom."]}, "run_times": {"this_property": ["r²SCAN+rVV10 single point with electric field gradients, 2 runs (7 atoms, 800 eV cutoff): 44 s (1,080 k-points) and 63 s (2,240 k-points) on 16 vCPUs (AMD EPYC).", "r²SCAN+rVV10 single point (7 atoms, 525 k-points): 14 s on 16 vCPUs (AMD EPYC).", "Together these used 32 vCPU-minutes."]}}